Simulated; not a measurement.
{"formula": "YAu8Zn4", "space_group": "I4/mmm", "property": "orbital make-up of the electronic states", "method": {"name": "r²SCAN, with Löwdin's projections of the states", "program": "our DFT code", "known_error": "In our tests on 61 crystals, our DFT code and VASP agreed within 0.05 eV on a centre and 1 point on a share nine times in ten, but another choice of orbitals often changes a share by 10 to 60% of itself, and typically moves a centre by 0.1 eV, or by 0.3 for an early metal's d and 0.7 for a metal's p."}, "notes": ["Our DFT code projects the states on free atoms' orbitals, made orthogonal by Löwdin's method, and our own script averages over energy, so counts and shares are approximate.", "A shell's centre is the mean energy of the middle 80% of its filled states, over all its element's atoms, and its marks are the means around their 10% and 90% points. Its count includes its share of the bonds, so a formally empty shell has one too.", "In our tests against measurement (in arXiv:1505.05245 and arXiv:2007.11150), r²SCAN put the d states of Zn and Cd 1.6 to 3.2 eV too high.", "Energies are from the Fermi level, and states are counted down to −12 eV, or −17 for Y 4d and Zn 3d. A shell may have gaps between its marks, so its centre is a mean and needn't be a level. Weight in a distant band can pull a mark far out, and the centre too.", "Densities of states are of both spins, and are converged to about 5%, except beside narrow peaks and in dips. Those at the Fermi level are averaged over about 0.1 eV, so beside a steep edge they take in its tail.", "The d shell of Y is wide enough to take in part of the neighbours' states, so its weight in the filled states and at the Fermi level can be too high.", "These states are calculated without spin–orbit coupling, which would split Au 5d."], "caution": "Some of these results are doubtful; see the notes after them.", "values": {"filled_shells": {"Y 4d": {"electrons_per_atom": 2.2, "centre_eV": -3.3, "lower_mark_eV": -7.1, "upper_mark_eV": -0.4}, "Au 5d": {"electrons_per_atom": 9.8, "centre_eV": -4.85, "lower_mark_eV": -6.6, "upper_mark_eV": -3.2}, "Zn 3d": {"electrons_per_atom": 10.0, "centre_eV": -7.87, "lower_mark_eV": -8.3, "upper_mark_eV": -6.7}}, "states_at_the_fermi_level_per_eV_per_atom": 0.32, "mean_states_per_eV_per_atom_in_ranges_from_the_fermi_level": {"−1.5 to 0 eV": 0.28, "−0.3 to 0 eV": 0.31, "0 to 0.3 eV": 0.38, "0 to 1.5 eV": 0.34}, "shares_at_the_fermi_level_percent": {"Y 4d": 19, "Au 5d": 13, "Zn 3d": 1, "the rest": 67}, "states_at_the_fermi_level_per_eV_per_atom_of_its_element": {"Y 4d": 0.77, "Au 5d": 0.069, "Zn 3d": 0.007}}, "structure": {"cell": {"a": 9.179, "c": 5.359}, "sites": [["Y", "2a", 0, 0, 0], ["Au", "8i", 0.3314, 0, 0], ["Au", "8j", 0.2827, 0.5, 0], ["Zn", "8f", 0.25, 0.25, 0.25]], "relaxed_in": "r²SCAN", "starting_structure": "a calculated one from the Alexandria database"}, "ground_state": {"method": "r²SCAN", "program": "our DFT code", "energy_above_hull_meV_per_atom": 1, "magnetic_order": "none"}, "notes_on_the_results": {"notes": ["Within 1.5 eV of the Fermi level the density of states, per eV and atom and averaged over about 0.1 eV, is highest (0.41) at +0.95 eV. Within 1.5 eV of the Fermi level it is lowest (0.22) at −0.55 eV.", "The rest of the states lies in shells that aren't named, such as most elements' outer s, or in no orbital, as between the atoms. At the Fermi level it is so large that the named shells are a poor description. Most metals' empty p shells aren't projected on, so their neighbours' counts and shares take in part of that weight."]}, "run_times": {"this_property": ["Our DFT code, r²SCAN single point with density of states (13 atoms, 8×8×8 k-mesh, 14×14×14 k-mesh for the density of states): 37 s on 16 vCPUs (AMD EPYC)."]}}